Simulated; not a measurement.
{"formula": "BeSe", "space_group": "F-43m", "property": "relaxed structure and ground state", "method": {"name": "PBE", "program": "dft", "in_general": "The crystal is relaxed with density functional theory in a plane-wave PAW code, using PBE, a GGA functional, with spin. DFT starts from a learned potential's guess (PET-MAD or PET-OMat) where that lies near the starting structure, and from the starting structure too where the guess goes far. A few collinear magnetic orders are tried wherever a moment survives, and the relaxation keeps the starting symmetry unless such an order lowers it. All this is at 0 K, for perfectly ordered crystals, without zero-point energy, spin–orbit coupling, a Hubbard U or long-range dispersion forces."}, "values": {"volume_Å3_per_atom": 17.35, "density_g_per_cm3": 4.21, "formation_energy_eV_per_atom": -0.797, "band_gap_eV": 2.67, "least_direct_gap_eV": 4.22, "magnetic_order": "none"}, "structure": {"cell": {"a": 5.178}, "sites": [["Be", "4a", 0, 0, 0], ["Se", "4c", 0.25, 0.25, 0.25]], "relaxed_in": "PBE", "starting_structure": "a calculated one from the Materials Project", "before_relaxation": {"space_group": "F-43m", "cell": {"a": 5.168}, "sites": [["Be", "4a", 0, 0, 0], ["Se", "4c", 0.25, 0.25, 0.25]]}}, "notes_on_the_results": {"notes": ["Relaxed BeSe: space group F-43m, 2 atoms in the primitive cell, 17.35 Å³ per atom, 4.21 g/cm³", "Neighbours: Be has 4 Se at 2.24 Å [BeSe₄ tetrahedron]. Se has 4 Be at 2.24 Å. The shortest Be–Be distance is 3.66 Å.", "Formation energy: −0.797 eV per atom, from hcp Be (space group P6_3/mmc) and trigonal Se (space group P3_121).", "Magnetism: no moments survive from a start with parallel spins.", "Band gap (PBE): 2.67 eV, indirect, from Γ to X. The least direct gap is 4.22 eV, at Γ."]}, "run_times": {"this_calculation": ["PBE single point, 2 runs (2 atoms): 1 s (7×7×7 k-mesh, spin-polarised) and 1 s (10×10×10 k-mesh) on 4 vCPUs (AMD EPYC).", "PBE relaxation (2 atoms, 7×7×7 k-mesh, 4 steps): 2 s on 4 vCPUs (AMD EPYC).", "PBE single point with band energies, 2 runs (2 atoms, 7×7×7 k-mesh): 1 s (bands at 11 k-points) and 2 s (bands at 68 k-points) on 4 vCPUs.", "Together these used 28 vCPU-seconds."]}}